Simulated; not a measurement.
{"formula": "Y2TiSi2", "space_group": "P4/mbm", "property": "electric field gradients and quadrupole couplings", "method": {"name": "r²SCAN", "program": "dft", "known_error": "In our tests on 74 crystals, none a known magnet or with a U, 83 quadrupole couplings lay typically 10% from the measured ones, but small ones can be far off, and in four salts with nearly degenerate d orbitals Fe's Mössbauer splittings were mostly 1.6 to 3 times too large."}, "notes": ["The gradients are for atoms at rest. Vzz is the tensor's principal value of largest size. A coupling is the size of eQVzz/h, for the isotope's tabulated quadrupole moment Q (Stone, IAEA, INDC(NDS)-0833, 2021).", "The gradients are those of the magnetic state, whose order, uneven filling of the orbitals or slight distortion can give a site a gradient or an asymmetry that the structure's symmetry forbids. Where it makes a site's atoms differ, the largest is given. An NQR line leaves out the hyperfine field of that order, which would split it.", "The remaining notes are on the crystal's structure and ground state.", "r²SCAN can give a metal moments that are too large, or that the real one lacks, and can choose the wrong order."], "caution": "Some of these results are doubtful; see the notes after them.", "structure": {"cell": {"a": 7.094, "c": 4.227}, "sites": [["Y", "4g", 0.1791, 0.6791, 0], ["Ti", "2b", 0, 0, 0.5], ["Si", "4h", 0.3791, 0.8791, 0.5]], "relaxed_in": "r²SCAN", "starting_structure": "a calculated one from the Alexandria database"}, "values": {"sites": {"Y": {"Vzz_1e21_V_per_m2": -0.5, "asymmetry": 0.71}, "Ti": {"Vzz_1e21_V_per_m2": 2.44, "asymmetry": 0.0, "Vzz_axis": "along c", "isotope": "49Ti", "quadrupole_coupling_size_MHz": 14.6, "highest_NQR_line_MHz": 3.12}, "Si": {"Vzz_1e21_V_per_m2": 2.44, "asymmetry": 0.09}}}, "ground_state": {"method": "r²SCAN", "program": "dft", "energy_above_hull_meV_per_atom": 51, "magnetic_order": "antiferromagnetic"}, "notes_on_the_results": {"notes": ["At Y and Si, a coarser mesh of k-points may change the gradient by up to a quarter, or by 0.04 × 10²¹ V/m² where it is small."]}, "run_times": {"this_property": ["r²SCAN single point with electric field gradients, 2 runs (20 atoms, spin-polarised): 10 s (200 k-points) and 28 s (490 k-points) on 16 vCPUs."]}}